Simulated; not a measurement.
{"formula": "CaCo2SbN", "space_group": "Cmcm", "property": "band gap", "method": {"name": "HSE06, without phonons or spin–orbit coupling", "program": "dft", "known_error": "In our tests HSE06 left no gap in two magnets that are measured to have one of about 1 eV or more."}, "notes": ["The calculation keeps the crystal's symmetry, so it could miss a gap that needs orbitals or charges to order, or atoms to pair.", "The remaining notes are on the crystal's structure and ground state.", "r²SCAN can give a metal moments that are too large, or that the real one lacks, and can choose the wrong order.", "r²SCAN puts the magnetic metals Cr, Fe and Co too low in energy beside many of their compounds, so this crystal's energy above the hull may be too high."], "values": {"band_gap_eV": 0.0}, "structure": {"cell": {"a": 3.869, "b": 11.712, "c": 6.872}, "sites": [["Ca", "4c", 0, 0.4615, 0.25], ["Co", "8f", 0, 0.1437, 0.0587], ["Sb", "4c", 0, 0.7349, 0.25], ["N", "4a", 0, 0, 0]], "relaxed_in": "r²SCAN", "starting_structure": "a calculated one from the Alexandria database"}, "ground_state": {"method": "r²SCAN", "program": "dft", "energy_above_hull_meV_per_atom": 36, "band_gap_eV": 0.0, "band_gap_with_spin_orbit_eV": 0.0, "magnetic_order": "antiferromagnetic"}, "notes_on_the_results": {"notes": ["The valence and conduction bands overlap, by at least 0.50 eV."]}, "run_times": {"this_property": ["HSE06 single point with band energies, 2 runs (10 atoms, 96 k-points, bands at 6 k-points, spin-polarised): 6.5 to 17 min each on 16 vCPUs (AMD EPYC).", "PBEsol+U single point, 2 runs (10 atoms, 32 k-points, spin-polarised): 10 s each on 4 vCPUs (AMD EPYC).", "PBEsol+U search for the lowest filling of the orbitals (10 atoms, 32 k-points, spin-polarised, light settings): 43 s on 4 vCPUs (AMD EPYC).", "Together these used 6.3 vCPU-hours."]}}